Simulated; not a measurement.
{"formula": "KLiPaSe3", "space_group": "Cmcm", "property": "magnetic ground state among collinear orders", "method": {"name": "r²SCAN+rVV10", "program": "dft", "known_error": "On compounds of Ce, Yb and the actinides in our tests, it told rightly whether a magnet has a net moment or is an antiferromagnet in 29 of 41, and gave moments to 30 of 43 that have no magnetic order. Its competing phases and elements may have used any of our builds. Put on one zero, their energies agreed within 0.13 meV per atom in nine of ten, but about one magnetic run in fifty ended in another state."}, "notes": ["The moments are spins alone, and a site's is that within a sphere whose radius is about 0.4 of its atom's shortest bond.", "The values with spin–orbit coupling rest on a further run, with no atom moved and the spins started along c. All the others leave it out.", "Few compounds of Pa have been made, so a missing competing phase is likelier than usual.", "A partly filled 5f shell has several states in r²SCAN, and a calculation can end in one that is up to 0.1 eV per atom above the lowest, with another gap and another ranking of the magnetic orders.", "The moments on protactinium are the spins alone, without the orbital moment, which opposes the spin and is usually as large or larger. The real moments on protactinium, and their order, may be quite different, or they may vanish.", "r²SCAN puts the filled 5f levels of protactinium too high and the empty ones too low, so the real gap may be much wider than r²SCAN's.", "With spin–orbit coupling a gap in r²SCAN+rVV10 is usually too narrow, so it needn't be nearer the real one than the gap without."], "caution": "Some of these results are doubtful; see the notes after them.", "structure": {"cell": {"a": 4.257, "b": 14.027, "c": 10.996}, "sites": [["K", "4c", 0, 0.2572, 0.25], ["Li", "4c", 0, 0.5359, 0.25], ["Pa", "4a", 0, 0, 0], ["Se", "4c", 0, 0.9381, 0.25], ["Se", "8f", 0, 0.37, 0.5562]], "relaxed_in": "r²SCAN+rVV10", "starting_structure": "a calculated one from the Open Quantum Materials Database"}, "values": {"magnetic_order": "antiferromagnetic", "kind_of_order_is_decided_in_this_method": true, "net_moment_μB_per_formula_unit": 0.0, "site_moments_μB": {"Pa": [0.98, -0.98]}, "with_spin_orbit": {"sizes_of_spin_moments_μB": {"Pa": 0.9}}, "without_it_on_the_same_k_points": {"sizes_of_spin_moments_μB": {"Pa": 0.98}}, "list_of_orders": [{"order": "the ground state's order (spins opposed in all of the Pa–Pa pairs at 4.26 Å, all at 5.50 Å and half at 7.33 Å)", "energy_meV_per_magnetic_atom": -3.5}, {"order": "spins opposed in all of the Pa–Pa pairs at 4.26 Å, half at 5.50 Å and half at 7.33 Å", "energy_meV_per_magnetic_atom": -2.6}, {"order": "spins opposed in all of the Pa–Pa pairs at 4.26 Å, none at 5.50 Å and half at 7.33 Å", "energy_meV_per_magnetic_atom": -1.6}, {"order": "spins opposed in none of the Pa–Pa pairs at 4.26 Å, all at 5.50 Å and none at 7.33 Å", "energy_meV_per_magnetic_atom": -1.6}, {"order": "parallel spins", "energy_meV_per_magnetic_atom": 0}]}, "ground_state": {"method": "r²SCAN+rVV10", "program": "dft", "energy_above_hull_meV_per_atom": 0}, "notes_on_the_results": {"notes": ["By their coarse meshes of k-points, the list's energies can be several meV off.", "Spins are opposed in all of the Pa–Pa pairs at 4.26 Å and in all at 5.50 Å. The spins form alternating (112) layers, 3.3 Å apart. The pairs that Se bridges at over 140° are Pa–Se–Pa at 5.50 Å (145°), all opposed.", "This is the lowest state found from ten collinear starts. The list's distances and energies, per Pa, are from rougher runs with fewer k-points, on the structure relaxed from parallel spins. With the full k-points, and relaxed only where that promised a gain, this state lies 3.5 meV per Pa below parallel spins. Relaxing this order promised next to no gain, so its structure is the one to which the parallel start relaxed. The list leaves out further states, from −1.5 up.", "The ground state's band edges weren't searched for again with spin–orbit coupling, so its gap with that may be too wide."]}}